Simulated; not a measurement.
{"formula": "Sc5Al2Sn", "space_group": "I4/mcm", "property": "relaxed structure and formation energy", "method": {"name": "r²SCAN", "program": "dft", "known_error": "On alloys and other crystals with few anions or none in our tests, it missed measured formation enthalpies by 0.05 eV per atom and volumes by 1.5% on average. Its competing phases and elements may have used any of our builds. Put on one zero, their energies agreed within 0.13 meV per atom in nine of ten, but about one magnetic run in fifty ended in another state."}, "notes": ["A learned potential took the relaxation's first steps, and DFT finished it. No distortion of lower symmetry was looked for, except any that an order of spins or orbitals brings, so the crystal may be unstable against one.", "The values with spin–orbit coupling rest on a further run, with no atom moved. All the others leave it out.", "The hull is built from a list of measured and predicted phases of these elements, in the same method. Most of those were relaxed by a learned potential and then loosely by DFT, which in a few left the potential's cell as it was.", "In our tests the cohesive energies of 22 transition metals missed by 0.4 eV per atom on average, and a compound carries its elements' errors in proportion.", "The states at the Fermi level are averaged over about 0.1 eV.", "A label such as Sc1 counts that element's sites, in the structure's order.", "The formation energy is relative to hcp Sc (ferromagnetic in r²SCAN, unlike the real metal; the moments lower that metal by about 40 meV per Sc atom), fcc Al and grey Sn.", "Our list of phases has no other structure of this formula, so none was compared.", "r²SCAN puts grey tin, the reference for Sn, about 0.1 eV per atom too far below white tin, the metal (against the real difference in Mehl et al., arXiv:2010.07168). So a metal's formation energy can be about 0.1 eV too high for each Sn atom, as our fit to measured intermetallics also finds, with a wide scatter. That changes its energy above the hull only where elemental Sn is a competing phase."], "values": {"formation_energy_eV_per_atom": -0.489, "energy_above_hull_meV_per_atom": 30, "cohesive_energy_eV_per_atom": 4.31, "band_gap_eV": 0.0, "states_at_fermi_level_per_eV_per_atom": 0.62, "unenhanced_sommerfeld_coefficient_mJ_per_K2_per_mol_of_atoms": 1.45, "density_g_per_cm3": 3.75, "volume_Å3_per_atom": 22.01, "magnetic_order": "none", "formation_energy_with_spin_orbit_eV_per_atom": -0.489, "band_gap_with_spin_orbit_eV": 0.0, "states_at_fermi_level_with_spin_orbit_per_eV_per_atom": 0.62, "dimensions_of_bonding": 3, "is_polar": false, "nearest_neighbours_Å": {"Sc–Al": 2.87, "Sc–Sn": 3.03}, "neighbours": {"Sc1": "4 Al at 2.97 Å, 2 Sn at 3.03 Å and 8 Sc at 3.39 Å", "Sc2": "3 Al (1 at 2.87 and 2 at 2.88 Å), 2 Sn at 3.12 Å and 7 Sc at 3.15 to 3.61 Å", "Al": "8 Sc (2 at 2.87, 4 at 2.88 and 2 at 2.97 Å) and 1 Al at 2.90 Å", "Sn": "10 Sc (2 at 3.03 and 8 at 3.12 Å)"}, "lowest_mixture_of_other_formulas": [{"formula": "Sc2Al", "space_group": "P6_3/mmc", "share_of_atoms": 0.5, "formation_energy_eV_per_atom": -0.376, "structure_is_from": "the Materials Project"}, {"formula": "Sc5Sn3", "space_group": "P6_3/mcm", "share_of_atoms": 0.333, "formation_energy_eV_per_atom": -0.753, "structure_is_from": "the Materials Project"}, {"formula": "ScAl", "space_group": "Pbam", "share_of_atoms": 0.167, "formation_energy_eV_per_atom": -0.479, "structure_is_from": "OQMD"}], "energy_above_that_mixture_meV_per_atom": 30}, "structure": {"cell": {"a": 7.621, "c": 12.128}, "sites": [["Sc", "4c", 0, 0, 0], ["Sc", "16l", 0.158, 0.658, 0.1489], ["Al", "8h", 0.3654, 0.8654, 0], ["Sn", "4a", 0, 0, 0.25]], "relaxed_in": "r²SCAN", "before_relaxation": {"source": "a calculated one from the Alexandria database", "space_group": "I4/mcm", "cell": {"a": 7.634, "c": 12.104}, "sites": [["Sc", "4c", 0, 0, 0], ["Sc", "16l", 0.1568, 0.6568, 0.1494], ["Al", "8h", 0.3635, 0.8635, 0], ["Sn", "4a", 0, 0, 0.25]]}}, "notes_on_the_results": {"notes": ["No lower state came from starting with parallel or opposed spins. The first, coarse run had moments, which died in the relaxation."]}, "run_times": {"relaxation_and_ground_state": ["The learned potential PET-MAD, first guess at the structure, which DFT may not use (16 atoms): 12 s on 4 vCPUs (Intel Xeon).", "r²SCAN single point, 7 runs (16 atoms): from 12 s (5×5×5 k-mesh, light settings) to 28 s (5×5×5 k-mesh, spin-polarised, light settings) on 4 vCPUs (AMD EPYC), summing to 2.5 min.", "r²SCAN single point, 4 runs (spin-polarised, light settings): from 11 s (16 atoms, 5×5×5 k-mesh) to 44 s (32 atoms, 64 k-points) on 16 vCPUs (AMD EPYC), summing to 1.7 min.", "r²SCAN relaxation, 2 runs (16 atoms, 5×5×5 k-mesh, spin-polarised, 6 steps): 23 to 27 s each on 16 vCPUs (AMD EPYC).", "r²SCAN single point with band energies (16 atoms, 5×5×5 k-mesh, bands at 70 k-points): 11 s on 16 vCPUs (AMD EPYC).", "r²SCAN single point with density of states (16 atoms, 75 k-points, 600-point k-mesh for the density of states): 9 s on 16 vCPUs (AMD EPYC).", "r²SCAN+SOC single point with density of states (16 atoms, 75 k-points, 600-point k-mesh for the density of states): 29 s on 16 vCPUs (AMD EPYC).", "Together these used 64 vCPU-minutes."]}}